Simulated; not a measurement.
{"subject": "Diffusion of one Fe adatom on TiN(111), with a full layer of F in the places of the next N", "series": ["Adatoms on TiN(111), with a full layer of F in the places of the next N, in which the adatom changes"], "substrate": "The cell has Ti₄₈F₁₂N₃₆O₁₂ and one adatom, in 10.35 × 10.35 Å at 120°, and is 24.9 Å high. The slab was cut from the bulk crystal, with 7 atomic layers, of which 4 are Ti. The lowest 3 are held at the bulk's places. A held layer of O covers its back. Its lattice constants are r²SCAN+rVV10's. The full, ordered layer is an idealised ending. The clean slab was relaxed in each semilocal method, also from one random shake, which found nothing lower by over 0.02 eV.", "method": {"r²SCAN+rVV10": "Plane-wave PAW in the DFT code, with a cutoff of 570 eV (the middle of a smooth one), 3 × 3 k-points centred on Γ, Gaussian smearing of 0.15 eV extrapolated to zero, and a dipole correction. Spin is collinear, with a free moment. Each site and saddle is converged to 0.03 eV/Å on DFT's own forces, and each saddle's DFT curvature along its path is negative or nearly zero, unless a doubt says otherwise. Forces had an SCF tolerance of 1e-6 eV an atom, which is looser than the default. Each energy had the default, and the program's search for lower electronic states.", "rev-vdW-DF2": "Converged in the same way in the same cell, with a cutoff of 510 eV. Its points began at r²SCAN+rVV10's, and it had no search of its own for other sites or paths.", "RPBE": "Converged in the same way in the same cell, with a cutoff of 510 eV. Its points began at r²SCAN+rVV10's, and it had no search of its own for other sites or paths.", "search": "The learned potential PET-MAD-S v1.6.0, corrected to this case's 16 r²SCAN+rVV10 points, proposed the structures. From 6 unlike places it found 1 site and traced 2 paths between sites. Exchange with the surface's atoms isn't covered. Every energy here is DFT's, but which sites a saddle joins, and the stability of each point in other directions, rest on that corrected potential. Two uncorrected potentials also relaxed starts on and between the surface's caps, and gave no new low site.", "left_out": "The energies have no zero-point or thermal part, and no spin–orbit coupling. The cell is neutral, and the surface has no defects but those named."}, "known_errors": ["Against 87 measured barriers on flat faces, mostly of metals, r²SCAN+rVV10's median error is 26% (0.08 eV), more often too high than too low, which misses our mark of 20%. Between cases that share an adatom or a substrate and differ by over 0.1 eV, it has the right order in 169 of 186 pairs, with a mean error of 47% of the mean difference. The measurements have errors too, and those of different laboratories sometimes differ severalfold. Only 9 of them aren't on metals (Ge(001), Si(001), TiO2(110), graphene), and there the median error is 31% (0.09 eV), or 26% in PBEsol.", "Against 26 measured adsorption energies of metal atoms, nearly all on metals, r²SCAN+rVV10's median error is 26% (0.53 eV; always guessing the measured median gives 15%), and it binds too strongly in 21. That misses our mark of 10%.", "A harder search from other starts, begun on another potential, was made for 19 random cases of this sort (4 slower ones, on the less symmetric faces above all, had not ended, and may do worse). It changed 1 of 18 barriers by over 0.03 eV (+0.12 eV), and 3 more had a value in only one of the searches. Rearranged structures are only met by chance, and it met one over 0.1 eV below the usual search's lowest in 4 of those cases. In one its lowest site was 0.1 eV (3%) lower.", "Thicker or wider slabs of this sort weren't tried with an adatom."], "meanings": "An adsorption energy is from the clean slab and the free atom, and is negative where the atom binds. A barrier for hopping is the highest saddle on the lowest route that was found from the adatom's lowest site to a copy of it, less that site's energy. A structure counts as rearranged, and not as a site, if an atom of the slab has left its place, or if the adatom lies over 2 Å below where it would touch the slab from above (by covalent radii). The capping F isn't counted in that height, so a site may lie between the caps or under them. At a site no such F has come off the slab.", "doubts": ["Some of these results are doubtful; see the notes after them."], "energies_eV": {"adsorption energy": {"r²SCAN+rVV10": -0.64, "rev-vdW-DF2": -1.241, "RPBE": -0.313}, "adsorption energy in the rearranged structure": {"r²SCAN+rVV10": -1.507}}, "not_found": ["r²SCAN+rVV10 has no barrier for hopping in the easiest direction, as the paths that were tried lead down into a rearranged structure."], "agreement_between_methods": ["The adsorption energy spans 0.928 eV among these 3 methods, or 127% of their mean size.", "They agree on the sign of each energy that more than one of them gives."], "sites_and_saddles_in_r²SCAN+rVV10": {"lowest site": {"nearest_neighbours_A": "2 F at 1.96, 1 F at 2.39, 1 Ti at 2.42, 2 Ti at 2.63", "height_over_the_clean_slab's_outermost_atom_A": 0.71, "most_displaced_atom_of_the_slab": "F, by 0.83 Å", "adatom's_Bader_charge_e": 0.55, "adatom's_Hirshfeld_moment_muB": 2.63, "cell's_moment_muB": 1.76, "change_in_the_work_function_eV": -0.42, "atoms_around_the_adatom_A": "Fe 0.00 0.00 0.00; F 0.05 -1.96 -0.10; F 0.05 1.96 -0.10; F -2.31 0.00 -0.61; Ti 1.26 0.00 -2.07; Ti -1.19 -1.45 -1.84; Ti -1.19 1.45 -1.84; F 2.99 0.00 -0.75; N -0.48 0.00 -3.13; Ti 1.16 -2.88 -1.84; Ti 1.16 2.88 -1.84; F -2.25 -3.00 -0.76; F -2.25 3.00 -0.76; N 2.12 -1.51 -3.07; N 2.12 1.51 -3.07"}, "rearranged structure": {"energy_over_the_lowest_site_eV": -0.866, "nearest_neighbours_A": "1 F at 1.75, 3 Ti at 2.49", "height_over_the_clean_slab's_outermost_atom_A": 0.76, "most_displaced_atom_of_the_slab": "F, by 2.51 Å, with its neighbours 1 Fe at 1.75 Å", "adatom's_Bader_charge_e": 0.07, "adatom's_Hirshfeld_moment_muB": 2.81, "cell's_moment_muB": 1.57, "change_in_the_work_function_eV": 1.06, "atoms_around_the_adatom_A": "Fe 0.00 0.00 0.00; F 0.00 0.00 1.75; Ti 0.81 1.41 -1.88; Ti 0.81 -1.41 -1.88; Ti -1.63 0.00 -1.88; F 2.65 1.54 -0.79; F 2.65 -1.54 -0.79; F 0.01 3.07 -0.79; F 0.01 -3.07 -0.79; F -2.67 1.53 -0.79; F -2.67 -1.53 -0.79; N 1.72 0.00 -3.08; N -0.86 1.49 -3.08; N -0.86 -1.49 -3.08; Ti 3.47 0.00 -2.01; Ti -1.74 3.00 -2.01; Ti -1.74 -3.01 -2.01"}}, "clean_surface": {"work_function_eV": {"r²SCAN+rVV10": 4.28, "rev-vdW-DF2": 4.67, "RPBE": 4.54}, "top_layer's_d_band_centre_from_the_Fermi_level_eV": {"r²SCAN+rVV10": {"Ti": 0.63}}}, "free_atom": {"moment_muB": {"r²SCAN+rVV10": 4.0, "rev-vdW-DF2": 4.0, "RPBE": 4.0}}, "notes_on_the_results": {"doubts": ["The search met a structure in which the atom has gone beneath the surface, or displaced or reacted with its atoms, and which is 0.87 eV lower in r²SCAN+rVV10. So any barriers are those of a metastable adatom, and the barrier to that structure, which wasn't calculated, may be lower.", "The methods give the adatom unlike spins at its lowest site, with 2.6 μB in r²SCAN+rVV10, 0.0 μB in rev-vdW-DF2 and 2.3 μB in RPBE."]}, "run_times": ["r²SCAN+rVV10 relaxation of a clean slab (108 atoms): 615 s on 16 vCPUs (AMD EPYC).", "search for sites and paths on the learned potential PET-MAD-S v1.6.0 (109 atoms): 241 s on 8 vCPUs (AMD EPYC).", "r²SCAN+rVV10 single points that steer the search in the DFT code, 3 runs (109 atoms): 16 to 29 s each on one H100.", "search for sites and paths on the learned potential PET-MAD-S v1.6.0, corrected to the DFT points so far, 3 runs (109 atoms): 168 to 255 s each on 8 vCPUs (AMD EPYC, Intel Xeon).", "r²SCAN+rVV10 points that settle a minimum, and its search for lower states, in the DFT code, 2 runs (109 atoms): 87 to 113 s each on one H100.", "search for sites between the caps, on the learned potential PET-MAD-S v1.6.0 (109 atoms): 62 s on 16 vCPUs (AMD EPYC).", "search for sites between the caps, on the learned potential PET-OMAD-S v1.0.0 (109 atoms): 33 s on 16 vCPUs (Intel Xeon).", "r²SCAN+rVV10 single point of a clean slab, with the search for lower states, in the DFT code (108 atoms): 613 s on 16 vCPUs (AMD EPYC).", "r²SCAN+rVV10 states of a free atom in the DFT code (1 atoms): 213 s on 8 vCPUs (AMD EPYC).", "rev-vdW-DF2 relaxation of a clean slab, 2 runs (108 atoms): 41 to 285 s each on 16 vCPUs (AMD EPYC).", "rev-vdW-DF2 single point of a clean slab, with the search for lower states, in the DFT code (108 atoms): 246 s on 16 vCPUs (AMD EPYC).", "rev-vdW-DF2 states of a free atom in the DFT code (1 atoms): 270 s on 8 vCPUs (AMD EPYC).", "rev-vdW-DF2 points that settle a minimum, and its search for lower states, in the DFT code (109 atoms): 85 s on one H100.", "RPBE relaxation of a clean slab, 2 runs (108 atoms): 29 to 284 s each on 16 vCPUs (AMD EPYC).", "RPBE single point of a clean slab, with the search for lower states, in the DFT code (108 atoms): 239 s on 16 vCPUs (AMD EPYC).", "RPBE states of a free atom in the DFT code (1 atoms): 70 s on 8 vCPUs (AMD EPYC).", "RPBE points that settle a minimum, and its search for lower states, in the DFT code (109 atoms): 64 s on one H100."]}